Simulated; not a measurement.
{"formula": "CaIrF6", "space_group": "C2/m", "property": "effective masses", "method": {"name": "r²SCAN without spin–orbit coupling or phonons, as the bare bands' conductivity masses, averaged over each edge's carriers at 300 K", "program": "The DFT code and BoltzTraP2 26.3.1"}, "notes": ["A carrier's mass is the harmonic mean over directions.", "The distance to the next band is the least at one k-point, among the states within 0.1 eV of the edge.", "The masses are averaged over magnetic domains.", "Spin–orbit coupling on its heavy atoms can change the masses markedly.", "The moments are held in their order, which a real crystal may have lost at 300 K. Another order, even of nearly the same energy, can halve or double a heavy mass.", "Values are capped at 50 mₑ. A heavier mass is only rough, and the interpolation's noise can make it far too light.", "The remaining notes are on the crystal's structure and ground state.", "The magnetic orders were compared without spin–orbit coupling, which is strong on Ir, and can change which is lowest.", "r²SCAN can choose the wrong magnetic order, or give one to a crystal that really has none."], "caution": "Some of these results are doubtful; see the notes after them.", "values": {"electron_mass_mₑ": "over 50", "electron_masses_by_direction_mₑ": {"along b": "over 50", "at 2° from c": "over 50", "at 2° from the normal to the bc plane": "over 50"}, "electron_density_of_states_mass_mₑ": 34, "effective_density_of_conduction_states_at_300_K_per_cm3": 4.9e+21, "distance_to_the_next_conduction_band_of_its_spin_eV": 2.56, "hole_mass_mₑ": 19, "hole_masses_by_direction_mₑ": {"at 8° from the normal to the bc plane": 12, "along b": 26, "at 8° from c": 30}, "hole_density_of_states_mass_mₑ": 14, "effective_density_of_valence_states_at_300_K_per_cm3": 1.3e+21, "distance_to_the_next_valence_band_of_its_spin_eV": 0.0}, "structure": {"cell": {"a": 9.845, "b": 5.891, "c": 5.648, "beta": 125.88}, "sites": [["Ca", "2a", 0, 0, 0], ["Ir", "2d", 0, 0.5, 0.5], ["F", "4i", 0.2676, 0, 0.384], ["F", "8j", 0.0586, 0.2692, 0.7855]], "relaxed_in": "r²SCAN", "starting_structure": "a calculated one from the Alexandria database"}, "ground_state": {"method": "r²SCAN", "program": "dft", "energy_above_hull_meV_per_atom": 6, "magnetic_order": "antiferromagnetic"}, "notes_on_the_results": {"notes": ["Electrons: 180 mₑ along b, 190 at 2° from c and 3500 at 2° from the normal to the bc plane, with a harmonic mean of 270. Their density-of-states mass, with all bands and valleys, is 33.9 mₑ. At the edge's own wavevector, the next band of its spin lies 2.60 eV higher. Among the states within 0.1 eV of the edge, that vertical distance falls to about 2.56 eV.", "The gap of these bands, 0.56 eV, is well under HSE06's, 2.19, so their edges may be other states than the real ones, or have other shapes.", "The magnetic cell is twice as large as the crystal's primitive cell. That folds the bands, so the next band can be the same one, brought from another wavevector.", "The remaining notes are on the crystal's structure and ground state.", "The crystal's relaxation moved far from the starting structure.", "The crystal lies 6 meV per atom above another structure of this formula, one built by analogy with a form of CaRhF₆, in space group R-3.", "Without a U, the gap in r²SCAN of a compound with moments on an open d shell can be several times too narrow."], "on_the_method": {"known_error": "We have no test on magnets or on bands as narrow as its electrons' and holes', whose masses depend strongly on the functional, and whose real carriers often hop as small polarons."}}, "run_times": {"this_property": ["r²SCAN single point with band energies, 5 runs (16 atoms, 192 k-points, spin-polarised): from 20 s (bands at 1 k-point) to 54 s (bands at 320 k-points) on 16 vCPUs (AMD EPYC), summing to 3.0 min.", "BoltzTraP2, band interpolation and Boltzmann transport (16 atoms, 10 bands, 285 irreducible k-points): 9 s on 4 vCPUs (AMD EPYC).", "Together these used 49 vCPU-minutes."]}}